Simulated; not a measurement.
{"formula": "BiSnBS4", "space_group": "P2_1", "property": "point defect", "of": {"defect": "Sb on Sn's site"}, "method": {"name": "HSE06 supercell at one k-point, with the atoms held where r²SCAN+rVV10 left them after a search in PBEsol, and corrected for its size", "program": "VASP 6.6.1, with our DFT code for the band gap and the permittivities, and pydefect 0.10.1 for the correction"}, "notes": ["Charges from +1 to −1 were calculated, in a supercell of 56 atoms whose images lie 11.2 Å apart. There, at one mean-value k-point, away from Γ, VASP relaxed eleven defect structures with PBEsol, and then, with r²SCAN+rVV10, the best at each charge that the defect held. A relaxation stops, often at its first step in the second functional, once it is predicted to gain under 4 meV more in the first or 8 meV in the second, and that gain is counted. One that runs out of steps may have up to 50 meV left. The size correction (after Kumagai and Oba) uses a static permittivity of 11 to 56 by axis.", "Only the nearest neighbours are listed, so longer bonds may be left out.", "The remaining notes are on the crystal's structure and ground state.", "Without spin–orbit coupling, the gap in r²SCAN+rVV10 of a compound of Pb, Bi or Po can be far wider than the real one, as it is in PbTe and Bi₂Te₃.", "With spin–orbit coupling a gap in r²SCAN+rVV10 is usually too narrow, so it needn't be nearer the real one than the gap without."], "values": {"host_band_gap_eV": 2.05, "stable_charges": [1, -1], "transition_levels": [{"charges": "+1/-1", "above_valence_band_eV": 1.5, "below_conduction_band_eV": 0.56}]}, "structure": {"cell": {"a": 5.979, "b": 6.267, "c": 9.124, "beta": 107.63}, "sites": [["Bi", "2a", 0.1919, 0, 0.355], ["Sn", "2a", 0.2301, 0.0724, 0.9426], ["B", "2a", 0.3468, 0.4963, 0.3032], ["S", "2a", 0.0651, 0.4929, 0.3398], ["S", "2a", 0.0967, 0.4801, 0.9218], ["S", "2a", 0.4931, 0.251, 0.2826], ["S", "2a", 0.5035, 0.7403, 0.2988]], "relaxed_in": "r²SCAN+rVV10", "starting_structure": "a guess, made by putting other elements into another crystal's structure, and relaxing or resizing it with learned potentials"}, "ground_state": {"method": "r²SCAN+rVV10", "program": "our DFT code", "energy_above_hull_meV_per_atom": 0, "magnetic_order": "none"}, "notes_on_the_results": {"notes": ["VASP then ran HSE06 on four of the defect's structures and on the perfect cell, with the atoms held. Those are the states that were stable in r²SCAN or might become so, and the hybrid hasn't tested any other charge. The valence-band top is the perfect cell's highest level, moved by r²SCAN's step from its k-point to the true top, and the gap of 2.1 eV is HSE06's by our DFT code. These values leave out spin–orbit coupling, which narrows the ground state's gap by 0.18 eV.", "As the Fermi level rises through the gap, the defect's charge goes from +1 to −1. (+1/−1) lies 1.50 eV above the valence-band top and 0.56 eV below the conduction-band bottom. It takes more than one electron at once (negative U), and there the charge 0 lies 0.25 eV higher.", "Counting from the valence-band top, the study from r²SCAN+rVV10's energies, in the same gap, has (+1/−1) at 1.49 eV.", "At a charge of +1, it has 4 S at 2.49 to 3.10 Å, where Sn had 4 S at 2.67 to 3.22 Å. At a charge of −1, it has 2 S at 2.49 to 2.59 Å, where Sn had 4 S at 2.67 to 3.22 Å (of which 2 S are now 3.39 to 3.70 Å away), and lies 0.5 Å off the site, and one S atom has moved 0.9 Å away from the defect's site."], "on_the_method": {"known_error": "Twenty donors' levels were 0.13 eV from measured ones on average, but the eight deeper than 0.1 eV were 0.3 off and the worst 1.2."}}, "run_times": {"this_property": ["Our DFT code, r²SCAN single point, 2 runs (14 atoms): 10 s (30 k-points) and 26 s (120 k-points) on 4 vCPUs (AMD EPYC).", "Our DFT code, r²SCAN single point with band energies (14 atoms, 30 k-points, bands at 100 k-points): 16 s on 16 vCPUs (AMD EPYC).", "Our DFT code, r²SCAN single point with band energies, 2 runs (14 atoms, 30 k-points): 22 s (bands at 35 k-points) and 26 s (bands at 40 k-points) on 4 vCPUs (AMD EPYC).", "Our DFT code, HSE06 single point with band energies (14 atoms, 30 k-points, bands at 5 k-points): 88 s on 16 vCPUs (AMD EPYC).", "Our DFT code, r²SCAN single point with band energies (14 atoms, 60 k-points, bands at 4 k-points): 20 s on 4 vCPUs (AMD EPYC).", "Our DFT code, r²SCAN DFPT Γ-point phonons, permittivity and Born charges with their ground state (14 atoms, 60 k-points, further k-points of its own for the field's response): 61 s on 16 vCPUs (AMD EPYC).", "Our DFT code, r²SCAN DFPT Γ-point phonons with their ground state (14 atoms, 200 k-points): 87 s on 16 vCPUs (AMD EPYC).", "pydefect, finite-size charge corrections, 18 runs: 2 to 4 s each on 4 vCPUs (AMD EPYC), summing to 41 s.", "Its runs, timed or not, include those on the perfect crystal, and the semilocal search for the defect's structures."]}}